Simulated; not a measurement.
{"formula": "AgTaP2O6(P2O7)", "space_group": "P2_12_12_1", "property": "effective masses", "method": {"name": "r²SCAN without spin–orbit coupling or phonons, as the bare bands' conductivity masses, averaged over each edge's carriers at 300 K", "program": "The DFT code and BoltzTraP2 26.3.1"}, "notes": ["A carrier's mass is the harmonic mean over directions.", "The distance to the next band is the least at one k-point, among the states within 0.1 eV of the edge.", "A density-of-states mass gives the effective density of states at 300 K, and can lie under the conductivity mass where a band isn't parabolic.", "Spin–orbit coupling on its heavy atoms can change the masses markedly.", "Values are capped at 50 mₑ. A heavier mass is only rough, and the interpolation's noise can make it far too light.", "The remaining notes are on the crystal's structure and ground state.", "r²SCAN puts Cu's and Ag's filled d levels too high, so such a compound's gap is typically 0.8 to 1.5 eV too narrow, and can close.", "With spin–orbit coupling a gap in r²SCAN is usually too narrow, so it needn't be nearer the real one than the gap without."], "caution": "Some of these results are doubtful; see the notes after them.", "values": {"electron_mass_mₑ": 9.8, "electron_masses_by_direction_mₑ": {"along b": 5.8, "along a": 10, "along c": 30}, "electron_density_of_states_mass_mₑ": 9.1, "effective_density_of_conduction_states_at_300_K_per_cm3": 6.9e+20, "conduction_bottom_at": "Γ", "distance_to_the_next_conduction_band_eV": 0.0, "hole_mass_mₑ": 33, "hole_masses_by_direction_mₑ": {"along a": 14, "along b": "over 50", "along c": "over 50"}, "hole_density_of_states_mass_mₑ": 13, "effective_density_of_valence_states_at_300_K_per_cm3": 1.2e+21, "valence_top_at": "Γ", "distance_to_the_next_valence_band_eV": 0.0}, "structure": {"cell": {"a": 7.098, "b": 8.304, "c": 17.458}, "sites": [["Ag", "4a", 0.2084, 0.2131, 0.4794], ["Ta", "4a", 0.2293, 0.777, 0.7144], ["P", "4a", 0.0651, 0.808, 0.4249], ["P", "4a", 0.0866, 0.3975, 0.9246], ["P", "4a", 0.0993, 0.4002, 0.6611], ["P", "4a", 0.0995, 0.8465, 0.1711], ["O", "4a", 0.0066, 0.2805, 0.9893], ["O", "4a", 0.0147, 0.8413, 0.6476], ["O", "4a", 0.0733, 0.5694, 0.9426], ["O", "4a", 0.0766, 0.3008, 0.2818], ["O", "4a", 0.0708, 0.8527, 0.0878], ["O", "4a", 0.0825, 0.8274, 0.8043], ["O", "4a", 0.1063, 0.2673, 0.1239], ["O", "4a", 0.1073, 0.4109, 0.5775], ["O", "4a", 0.1301, 0.5595, 0.7053], ["O", "4a", 0.1593, 0.9622, 0.4118], ["O", "4a", 0.1749, 0.0024, 0.2085], ["O", "4a", 0.1995, 0.6556, 0.4149], ["O", "4a", 0.2426, 0.7118, 0.1989]], "relaxed_in": "r²SCAN", "starting_structure": "a measured one from the Crystallography Open Database"}, "ground_state": {"method": "r²SCAN", "program": "dft", "energy_above_hull_meV_per_atom": 0, "magnetic_order": "none"}, "notes_on_the_results": {"notes": ["Holes, whose edge lies at Γ: 13.5 mₑ along a, 100 along b and 180 along c, with a harmonic mean of 33.4. Their density-of-states mass, with all bands and valleys, is 12.9 mₑ. At the edge's own wavevector, the next band lies 0.01 eV lower. Among the states within 0.1 eV of the edge, that vertical distance falls to zero.", "The remaining notes are on the crystal's structure and ground state.", "The ground state's band edges weren't searched for again with spin–orbit coupling, so its gap with that may be too wide."], "on_the_method": {"known_error": "We have no test on bands as narrow as its electrons' and holes', whose masses depend strongly on the functional, and whose real carriers often hop as small polarons."}}, "run_times": {"this_property": ["r²SCAN single point with band energies, 5 runs (76 atoms, 12 k-points): from 39 s (bands at 8 k-points) to 23 min (bands at 320 k-points) on 16 vCPUs, summing to 40 min.", "BoltzTraP2, band interpolation and Boltzmann transport (76 atoms, 22 bands, 95 irreducible k-points): 4 s on 4 vCPUs (AMD EPYC).", "Together these used 11 vCPU-hours."]}}